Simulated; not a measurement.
{"formula": "Cs2AgSbCl6", "space_group": "Fm-3m", "property": "relaxed structure and ground state", "method": {"name": "LAK", "program": "VASP 6.6.1", "in_general": "The crystal is relaxed with density functional theory in VASP, a plane-wave PAW code, using LAK, a meta-GGA functional, with spin. DFT starts from a learned potential's guess (PET-MAD or PET-OMat) where that lies near the starting structure, and from the starting structure too where the guess goes far. A few collinear magnetic orders are tried wherever a moment survives, and the relaxation keeps the starting symmetry unless such an order lowers it. All this is at 0 K, for perfectly ordered crystals, without zero-point energy, spin–orbit coupling, a Hubbard U or long-range dispersion forces. VASP gives the energies, forces and stresses, and our own optimiser moves the atoms and the cell, with the stress corrected for the finite cutoff."}, "values": {"volume_Å3_per_atom": 31.51, "density_g_per_cm3": 3.73, "formation_energy_eV_per_atom": -1.63, "band_gap_eV": 1.96, "least_direct_gap_eV": 2.92, "magnetic_order": "none"}, "structure": {"cell": {"a": 10.802}, "sites": [["Cs", "8c", 0.25, 0.25, 0.25], ["Ag", "4a", 0, 0, 0], ["Sb", "4b", 0.5, 0.5, 0.5], ["Cl", "24e", 0.2529, 0, 0]], "relaxed_in": "LAK", "starting_structure": "a measured one from the Crystallography Open Database", "before_relaxation": {"space_group": "Fm-3m", "cell": {"a": 10.664}, "sites": [["Cs", "8c", 0.25, 0.25, 0.25], ["Ag", "4a", 0, 0, 0], ["Sb", "4b", 0.5, 0.5, 0.5], ["Cl", "24e", 0.2537, 0, 0]]}}, "measured": ["Measured at 213 K: a = 10.664 Å (Tran et al., Materials Horizons, 2017; COD 1546185). The relaxed volume is 3.9% larger. In the measured cell, the relaxed fractional coordinates put every atom within 0.01 Å of its measured place."], "notes_on_the_results": {"notes": ["Relaxed Cs₂AgSbCl₆: space group Fm-3m, 10 atoms in the primitive cell, 31.51 Å³ per atom, 3.73 g/cm³", "Neighbours: Cs has 12 Cl at 3.82 Å [CsCl₁₂ cuboctahedron]. Ag has 6 Cl at 2.73 Å [AgCl₆ octahedron]. Sb has 6 Cl at 2.67 Å [SbCl₆ octahedron]. Cl has 1 Sb at 2.67 Å, 1 Ag at 2.73 Å (Sb–Cl–Ag 180°) and 4 Cs at 3.82 Å.", "Formation energy: −1.630 eV per atom, from bcc Cs (space group Im-3m), fcc Ag (space group Fm-3m), rhombohedral Sb (space group R-3m) and Cl₂ molecules.", "Magnetism: no moments survive from a start with parallel spins.", "Band gap (LAK): 1.96 eV, indirect, from X to L. The least direct gap is 2.92 eV, at a point near k = (0.78, 0.44, 0.22). Here k is in the reciprocal axes of the conventional cell."]}, "run_times": {"this_calculation": ["VASP, LAK single point, 2 runs (10 atoms): 1.9 min (16 k-points, spin-polarised, light settings) and 3.4 min (4×4×4 k-mesh) on 4 vCPUs (AMD EPYC).", "The learned potential PET-OMat, finite-difference Hessian to precondition DFT's relaxation (10 atoms): 8 s on 4 vCPUs (Intel Xeon).", "VASP, LAK relaxation (10 atoms, 16 k-points, 3 steps): 4.5 min on 4 vCPUs (AMD EPYC).", "VASP, LAK single point with band energies (10 atoms, 3×3×3 k-mesh, bands at 34 k-points): 8.2 min on 4 vCPUs (AMD EPYC).", "Together these used 72 vCPU-minutes."]}}